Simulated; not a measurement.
{"formula": "La4Mn5Si4O22", "space_group": "C2/m", "property": "altermagnetism and spin splitting", "method": {"name": "r²SCAN+U (U = 1.7 eV on Mn)", "program": "dft", "known_error": "Its classing of a given order agreed with a second analysis for all 137 antiferromagnets in our tests, so it is as sure as the calculated order and structure."}, "notes": ["These values belong to the calculated collinear order, which may well not be the real one, and another order would have others.", "The remaining notes are on the crystal's structure and ground state.", "In our tests on oxides of divalent Mn or Ni, the gap in r²SCAN with a U was mostly too narrow, by up to 1.8 eV.", "r²SCAN+U can choose the wrong magnetic order, or give one to a crystal that really has none."], "structure": {"cell": {"a": 14.077, "b": 5.585, "c": 11.708, "beta": 114.3}, "sites": [["La", "4i", 0.2621, 0, 0.2392], ["La", "4i", 0.448, 0, 0.7521], ["Mn", "2a", 0, 0, 0], ["Mn", "4h", 0, 0.2478, 0.5], ["Mn", "4i", 0.2314, 0, 0.499], ["Si", "4i", 0.087, 0, 0.7626], ["Si", "4i", 0.3344, 0, 0.9502], ["O", "4i", 0.0027, 0, 0.82], ["O", "4i", 0.0824, 0, 0.4858], ["O", "4i", 0.2076, 0, 0.8651], ["O", "4i", 0.3637, 0, 0.0973], ["O", "4i", 0.4139, 0, 0.5121], ["O", "8j", 0.074, 0.2453, 0.6795], ["O", "8j", 0.1219, 0.2692, 0.0984], ["O", "8j", 0.2104, 0.2521, 0.3768]], "relaxed_in": "r²SCAN+U (U = 1.7 eV on Mn)", "starting_structure": "a calculated one from the Materials Project"}, "values": {"is_altermagnet": false, "largest_spin_moment_within_a_sphere_μB": 4.23}, "ground_state": {"method": "r²SCAN+U", "program": "dft", "energy_above_hull_meV_per_atom": 0, "magnetic_order": "antiferromagnetic"}, "notes_on_the_results": {"notes": ["In the calculated order, spins are parallel out to 2.82 Å, and opposed in all of the Mn3–Mn3 pairs at 2.84 Å and in all of the Mn2–Mn3 pairs at 3.54 Å. An element's sites are numbered as they come in the structure. The real crystal's pattern can be another.", "It isn't an altermagnet, since a translation takes one spin's atoms to the other's, which makes the two spins' bands the same at every k-point. None of the orders that were searched is one."]}}